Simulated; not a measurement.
{"material": "amorphous SiO₂/largely crystalline HfO₂ with an oxide layer of Tc", "family": "dipole layers between amorphous silica and largely crystalline hafnia", "design": {"dopant": "Tc", "codopant": null, "share": 50}, "added_cations_1e14_per_cm2": {"Tc": 7.26}, "method": "Learned potentials made this structure. NEP89 quenched the two films, and PET-MAD relaxed them, and then, with every mass set to 25 u, melted the middle of the stack at 5000 K, held it at 3200 K for 4.5 ps, cooled it to 1400 K in 9 ps and then to 100 K, and relaxed it. r²SCAN at 500 eV (PAW, Γ point, dipole correction) then relaxed it for up to 12 steps, towards 0.12 eV/Å. Atoms tagged 0 stayed where the potentials put them, and those tagged 2 moved as one body. The undoped stacks' and crystalline oxides' values were calculated beforehand in the DFT code, with the same PAW files. A threshold shift is the vacuum step of a blank, which is the same stack with a layer of HfO₂, less this stack's. In trials with Tc alone, no chain of bonds joined the silica to the hafnia in 8 of 11 cells. The shift of such a cell is that of two separate faces with the oxide between them, and not of a bonded gate stack.", "check_against_measurements": "This method missed its check: for six elements, differences between mean shifts were 0.32 V off, where 0.25 was allowed and predicting no change gives 0.44. That supports a large change's direction, and not its size. The other quantities are unchecked. No measured shift was compared for Tc.", "limits": "There is no silicon channel, gate metal or fixed charge, and the layer was put at the interface by hand. The potentials have no explicit long-range electrostatics. PET-MAD's energies favour large dipoles more than r²SCAN's do, so it probably exaggerates differences between layers. The slab's free faces can set its gap. The melt's height is fixed by an assumed volume for each oxide, which the added thickness mostly repeats.", "note": "This is one small glass. Its step scatters from glass to glass by 0.6 to 1.2 V, depending on the layer, so only the mean of many is a prediction. A state's shares are as the DFT code divides it among the atoms, and another division would give other shares.", "zero_of_the_shifts": "The blank only adds HfO₂ to HfO₂, which should shift nothing, yet its vacuum step lies 0.26 ± 0.05 V from that of the stack with no layer, for an unknown cause. So the zero of these shifts is unsure by about that much, and those from the blank were mostly more negative than the measured ones.", "r2SCAN": {"vacuum_step_hafnia_less_silica_eV": -1.601, "slab_gap_eV": 1.008, "highest_filled_state_shares": {"Si": 0.0, "O": 0.95, "Hf": 0.05, "Tc": 0.0}, "lowest_empty_state_shares": {"Si": 0.0, "O": 0.51, "Hf": 0.01, "Tc": 0.49}, "threshold_shift_V": 0.197, "largest_force_left_eV_per_angstrom": 0.294, "dopants": {"Tc": {"effective_coordination_number": 3.9, "oxygen_bond_angstrom": 1.724, "share_of_its_oxygens_on_Si": 0.0, "share_of_its_oxygens_on_Hf": 0.41}}, "Si_O_Si_bridges": 48, "oxygens_on_one_Si": 0, "O_O_bonds": 0}, "structure_from_the_learned_potentials": {"cell_angstrom": [10.5, 10.5, 32.0], "elements": "Si O Si O O Si Si O Si O O O O Si O Si O O O O Si O Si O O Si Si Si O O O O Si O O Si O O O Si O O O Si O Si O O O O O O O Si Si O O O O O O O Si Si Si O Si O O Si O O O Hf O O O Hf Hf O Hf O O O O O O O O O O Hf O O O Hf O O O Hf O O O O O Hf O O O Hf O Hf O Hf Hf O Hf O O O O O Hf Hf O Hf Hf O O O Hf O Hf Hf O O Hf O O O Hf O Hf Hf O Tc O O Tc Tc O O O O O O Tc O O O Tc Tc O O O O O O O O O O Tc O Tc O O O O O", "tags": "000011000110111111111010000111101010110101001101010011001110000000001100122111212212122122211111112122112221221221221211122211112212211221222111111111111111111111111111111111111111", "positions_angstrom": [[4.75, 7.036, 8.446], [2.42, 5.132, 5.7], [0.911, 1.338, 5.964], [9.968, 1.146, 5.196], [8.307, 0.65, 11.79], [7.343, 5.637, 9.108], [4.015, 5.354, 6.077], [6.361, 6.863, 8.656], [9.177, 10.267, 5.628], [10.271, 8.124, 9.699], [5.64, 0.612, 11.646], [8.077, 5.046, 7.798], [1.961, 3.865, 12.287], [4.244, 0.695, 10.82], [6.362, 4.626, 9.932], [0.141, 8.228, 11.296], [3.106, 4.453, 10.037], [9.643, 7.208, 12.098], [4.528, 0.788, 9.218], [2.164, 8.822, 9.045], [1.734, 4.674, 9.201], [4.184, 5.686, 7.686], [2.934, 8.457, 10.42], [8.884, 2.545, 7.91], [4.571, 6.675, 5.289], [6.017, 2.934, 6.052], [1.333, 4.062, 6.293], [7.0, 1.368, 11.202], [1.755, 7.827, 11.392], [7.329, 5.448, 12.245], [3.471, 9.81, 11.117], [9.097, 10.41, 7.268], [0.468, 3.592, 11.646], [2.568, 8.235, 5.308], [3.477, 2.049, 11.258], [8.727, 3.839, 6.937], [10.499, 9.776, 11.777], [7.034, 1.278, 9.563], [7.56, 3.459, 5.848], [8.845, 5.819, 11.696], [10.188, 4.301, 6.3], [6.986, 2.882, 11.753], [1.618, 2.688, 5.458], [0.97, 7.788, 8.661], [1.405, 6.233, 8.872], [9.848, 0.684, 11.294], [4.386, 8.223, 7.385], [0.081, 2.022, 11.858], [6.209, 0.022, 7.304], [9.857, 0.746, 9.683], [0.701, 8.116, 7.126], [10.209, 9.089, 5.108], [0.558, 3.952, 10.056], [3.358, 3.671, 11.445], [6.171, 10.5, 5.674], [0.667, 1.459, 7.564], [8.58, 5.988, 10.096], [4.762, 4.278, 12.036], [4.106, 7.421, 9.916], [5.818, 1.536, 5.213], [7.659, 10.104, 5.098], [1.819, 3.884, 7.815], [4.148, 8.184, 5.762], [5.887, 1.155, 8.414], [1.2, 8.951, 5.822], [4.926, 4.071, 5.66], [9.696, 1.158, 8.154], [5.078, 9.391, 5.173], [9.814, 4.598, 12.182], [6.328, 4.346, 11.544], [1.77, 10.483, 5.834], [5.759, 2.565, 7.623], [1.614, 7.81, 23.227], [4.338, 2.487, 26.477], [0.338, 9.49, 24.889], [9.283, 2.896, 21.72], [3.319, 8.093, 16.348], [5.361, 9.445, 22.735], [7.004, 7.737, 25.375], [9.088, 5.817, 21.632], [4.341, 5.985, 26.476], [3.195, 0.737, 26.899], [4.485, 4.49, 19.792], [5.637, 7.735, 26.847], [1.082, 4.323, 23.205], [0.34, 5.989, 24.889], [5.589, 9.489, 24.891], [8.817, 0.93, 19.568], [0.386, 4.236, 26.844], [8.114, 2.487, 25.086], [8.117, 5.987, 25.084], [0.387, 2.447, 22.784], [6.758, 7.836, 23.297], [6.536, 9.469, 16.017], [4.232, 7.707, 22.812], [7.995, 7.695, 21.708], [4.3, 0.405, 16.596], [1.582, 0.712, 23.202], [8.445, 4.237, 26.897], [0.315, 6.194, 22.665], [5.586, 2.488, 24.89], [3.197, 7.738, 26.898], [5.035, 8.35, 13.97], [1.529, 9.601, 21.235], [0.335, 2.486, 24.886], [9.59, 2.486, 26.474], [3.194, 4.238, 26.902], [2.49, 5.705, 17.667], [5.636, 4.236, 26.846], [9.593, 9.486, 26.477], [6.817, 0.749, 23.246], [9.59, 5.986, 26.474], [0.388, 0.738, 26.846], [5.875, 2.985, 19.208], [1.753, 4.237, 25.373], [2.867, 9.488, 25.087], [0.16, 9.448, 22.736], [5.589, 5.986, 24.889], [0.359, 0.017, 17.84], [8.312, 5.819, 17.203], [9.523, 7.755, 23.123], [8.447, 0.739, 26.901], [4.34, 9.487, 26.476], [7.003, 0.737, 25.376], [4.466, 7.18, 19.991], [8.12, 0.612, 21.582], [2.741, 7.871, 21.28], [3.254, 5.736, 21.666], [2.864, 2.488, 25.088], [2.868, 5.986, 25.087], [5.456, 2.347, 22.731], [5.637, 0.739, 26.848], [1.753, 0.736, 25.372], [5.091, 5.87, 22.859], [4.16, 3.934, 22.744], [8.115, 9.487, 25.093], [1.755, 7.737, 25.373], [4.242, 0.742, 22.968], [8.446, 7.734, 26.901], [0.388, 7.738, 26.845], [7.003, 4.237, 25.373], [6.309, 1.596, 15.225], [2.862, 0.655, 21.457], [7.84, 4.286, 21.438], [8.333, 0.76, 16.738], [3.471, 8.028, 14.477], [5.535, 9.205, 18.478], [6.733, 2.232, 21.097], [3.161, 1.374, 17.555], [2.11, 7.326, 17.496], [8.594, 3.527, 15.75], [7.352, 7.398, 19.633], [6.735, 4.055, 23.219], [6.786, 9.516, 21.339], [2.446, 9.206, 13.859], [7.353, 4.173, 19.569], [3.176, 4.074, 20.894], [6.241, 3.756, 17.31], [1.847, 4.453, 19.96], [4.053, 9.559, 21.118], [7.466, 4.648, 16.331], [5.775, 7.596, 18.921], [6.696, 5.379, 15.021], [6.23, 1.207, 18.226], [2.991, 6.516, 13.929], [9.591, 0.704, 22.939], [1.066, 6.805, 20.974], [3.92, 2.856, 17.934], [2.731, 0.676, 19.078], [5.627, 6.66, 17.528], [4.257, 2.314, 20.761], [6.496, 5.975, 21.546], [9.206, 0.035, 18.105], [0.558, 7.473, 16.89], [6.337, 0.55, 16.524], [8.719, 8.945, 18.196], [2.258, 8.148, 18.994], [1.828, 1.718, 16.611], [9.218, 9.348, 21.252], [1.948, 2.53, 21.439]]}, "structure_after_r2SCAN": {"cell_angstrom": [10.5, 10.5, 32.0], "elements": "Si O Si O O Si Si O Si O O O O Si O Si O O O O Si O Si O O Si Si Si O O O O Si O O Si O O O Si O O O Si O Si O O O O O O O Si Si O O O O O O O Si Si Si O Si O O Si O O O Hf O O O Hf Hf O Hf O O O O O O O O O O Hf O O O Hf O O O Hf O O O O O Hf O O O Hf O Hf O Hf Hf O Hf O O O O O Hf Hf O Hf Hf O O O Hf O Hf Hf O O Hf O O O Hf O Hf Hf O Tc O O Tc Tc O O O O O O Tc O O O Tc Tc O O O O O O O O O O Tc O Tc O O O O O", "tags": "000011000110111111111010000111101010110101001101010011001110000000001100122111212212122122211111112122112221221221221211122211112212211221222111111111111111111111111111111111111111", "positions_angstrom": [[4.75, 7.036, 8.446], [2.42, 5.132, 5.7], [0.911, 1.338, 5.964], [9.968, 1.146, 5.196], [8.302, 0.65, 11.793], [7.34, 5.635, 9.106], [4.015, 5.354, 6.077], [6.361, 6.863, 8.656], [9.177, 10.267, 5.628], [10.272, 8.106, 9.708], [5.642, 0.6, 11.643], [8.077, 5.046, 7.798], [1.963, 3.842, 12.276], [4.247, 0.687, 10.815], [6.364, 4.635, 9.949], [0.135, 8.224, 11.3], [3.109, 4.453, 10.036], [9.644, 7.196, 12.109], [4.532, 0.771, 9.215], [2.149, 8.827, 9.072], [1.741, 4.678, 9.195], [4.184, 5.686, 7.686], [2.934, 8.458, 10.435], [8.884, 2.545, 7.91], [4.571, 6.675, 5.289], [6.017, 2.934, 6.052], [1.333, 4.062, 6.293], [6.995, 1.364, 11.196], [1.755, 7.835, 11.429], [7.333, 5.434, 12.284], [3.458, 9.815, 11.132], [9.097, 10.41, 7.268], [0.471, 3.584, 11.636], [2.568, 8.235, 5.308], [3.492, 2.049, 11.245], [8.727, 3.839, 6.937], [10.489, 9.773, 11.773], [7.032, 1.29, 9.563], [7.56, 3.459, 5.848], [8.842, 5.809, 11.706], [10.188, 4.301, 6.3], [6.973, 2.876, 11.754], [1.618, 2.688, 5.458], [0.97, 7.788, 8.661], [1.418, 6.237, 8.875], [9.839, 0.681, 11.29], [4.386, 8.223, 7.385], [0.077, 2.018, 11.851], [6.209, 0.022, 7.304], [9.85, 0.744, 9.683], [0.701, 8.116, 7.126], [10.209, 9.089, 5.108], [0.561, 3.964, 10.055], [3.364, 3.663, 11.435], [6.171, 10.5, 5.674], [0.667, 1.459, 7.564], [8.566, 5.982, 10.113], [4.758, 4.282, 12.038], [4.1, 7.422, 9.916], [5.818, 1.536, 5.213], [7.659, 10.104, 5.098], [1.819, 3.884, 7.815], [4.148, 8.184, 5.762], [5.887, 1.155, 8.414], [1.2, 8.951, 5.822], [4.926, 4.071, 5.66], [9.696, 1.158, 8.154], [5.078, 9.391, 5.173], [9.816, 4.587, 12.183], [6.326, 4.343, 11.555], [1.77, 10.483, 5.834], [5.759, 2.565, 7.623], [1.551, 7.249, 23.724], [4.288, 1.921, 26.985], [0.288, 8.925, 25.397], [9.232, 2.273, 22.134], [2.708, 7.536, 16.592], [5.3, 8.884, 23.243], [6.954, 7.171, 25.882], [9.045, 5.224, 22.132], [4.29, 5.42, 26.984], [3.145, 0.172, 27.407], [4.453, 3.949, 20.384], [5.587, 7.17, 27.354], [0.969, 3.761, 23.705], [0.29, 5.423, 25.396], [5.538, 8.924, 25.398], [8.464, 0.205, 19.853], [0.335, 3.671, 27.351], [8.064, 1.921, 25.593], [8.066, 5.422, 25.591], [0.295, 1.885, 23.301], [6.691, 7.246, 23.795], [5.717, 8.973, 16.328], [4.175, 7.151, 23.318], [7.938, 7.115, 22.21], [3.68, -0.062, 17.169], [1.503, 0.16, 23.705], [8.394, 3.671, 27.404], [0.267, 5.635, 23.15], [5.535, 1.922, 25.398], [3.146, 7.172, 27.406], [3.842, 8.115, 13.966], [1.465, 9.044, 21.757], [0.285, 1.92, 25.394], [9.54, 1.92, 26.981], [3.144, 3.672, 27.409], [2.35, 5.182, 18.194], [5.586, 3.67, 27.354], [9.542, 8.92, 26.985], [6.778, 0.179, 23.732], [9.539, 5.42, 26.982], [0.338, 0.172, 27.354], [5.739, 2.432, 19.723], [1.703, 3.672, 25.881], [2.816, 8.922, 25.594], [0.087, 8.896, 23.244], [5.538, 5.421, 25.397], [-0.096, -0.504, 17.925], [8.012, 5.041, 16.988], [9.458, 7.191, 23.602], [8.396, 0.173, 27.409], [4.29, 8.922, 26.983], [6.953, 0.171, 25.883], [4.414, 6.616, 20.581], [8.048, 0.04, 22.066], [2.671, 7.329, 21.802], [3.136, 5.16, 22.263], [2.813, 1.922, 25.596], [2.817, 5.42, 25.594], [5.421, 1.785, 23.248], [5.586, 0.173, 27.356], [1.702, 0.171, 25.879], [5.055, 5.334, 23.375], [4.157, 3.382, 23.278], [8.065, 8.922, 25.601], [1.705, 7.171, 25.88], [4.194, 0.194, 23.494], [8.396, 7.169, 27.408], [0.337, 7.173, 27.353], [6.952, 3.671, 25.88], [5.582, 1.123, 15.737], [2.798, 0.102, 21.993], [7.793, 3.702, 21.902], [7.735, 0.104, 17.055], [2.44, 7.607, 14.723], [5.466, 8.509, 18.899], [6.661, 1.648, 21.56], [2.709, 1.016, 18.19], [1.861, 6.771, 18.044], [7.775, 2.739, 15.524], [7.302, 6.799, 20.129], [6.74, 3.456, 23.707], [6.719, 8.927, 21.843], [1.197, 8.692, 14.424], [7.23, 3.609, 20.042], [3.107, 3.525, 21.46], [6.098, 3.017, 17.772], [1.807, 3.876, 20.47], [3.982, 9.029, 21.629], [6.914, 3.896, 16.421], [5.698, 6.936, 19.45], [5.758, 4.626, 15.423], [5.744, 0.554, 18.686], [1.997, 6.086, 14.188], [9.511, 0.141, 23.438], [1.01, 6.266, 21.444], [3.686, 2.365, 18.527], [2.296, 0.292, 19.703], [5.505, 5.895, 18.142], [4.175, 1.745, 21.278], [6.457, 5.395, 22.058], [8.784, -0.603, 18.343], [0.213, 6.808, 17.794], [5.774, 0.021, 16.968], [8.405, 8.284, 18.418], [2.28, 7.659, 19.441], [1.364, 1.564, 17.37], [9.159, 8.802, 21.735], [1.923, 2.018, 22.033]]}, "run_times": ["melt and quench of 2 cells with the learned potential PET-MAD, 64 runs (180 atoms): 2,883 to 8,793 s each on 4 vCPUs (AMD EPYC, Intel Xeon).", "r²SCAN relaxation, 114 runs (180 atoms): 167 to 1,161 s each on 16 vCPUs (AMD EPYC, Intel Xeon).", "HSE06 single point, 4 runs (180 atoms): 916 to 1,909 s each on 16 vCPUs (AMD EPYC, Intel Xeon).", "r²SCAN relaxation (180 atoms): 895 s on 16 vCPUs (AMD EPYC)."]}